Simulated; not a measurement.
{"formula": "Ba2AgO3", "space_group": "Immm", "property": "electric field gradients and quadrupole couplings", "method": {"name": "r²SCAN", "program": "dft", "known_error": "In our tests on 74 crystals, none a known magnet or with a U, 83 quadrupole couplings lay typically 10% from the measured ones, but small ones can be far off, and in four salts with nearly degenerate d orbitals Fe's Mössbauer splittings were mostly 1.6 to 3 times too large."}, "notes": ["The gradients are for atoms at rest. Vzz is the tensor's principal value of largest size. A coupling is the size of eQVzz/h, for the isotope's tabulated quadrupole moment Q (Stone, IAEA, INDC(NDS)-0833, 2021). A site's number counts its element's sites in the structure's order.", "The gradients are those of the magnetic state, whose order, uneven filling of the orbitals or slight distortion can give a site a gradient or an asymmetry that the structure's symmetry forbids. Where it makes a site's atoms differ, the largest is given. An NQR line leaves out the hyperfine field of that order, which would split it.", "The remaining notes are on the crystal's structure and ground state.", "r²SCAN can choose the wrong magnetic order, or give one to a crystal that really has none."], "caution": "The crystal's structure or ground state is in some doubt; see the notes after the results.", "structure": {"cell": {"a": 3.748, "b": 4.305, "c": 13.519}, "sites": [["Ag", "2a", 0, 0, 0], ["Ba", "4i", 0, 0, 0.3527], ["O", "2d", 0.5, 0, 0.5], ["O", "4i", 0, 0, 0.1577]], "relaxed_in": "r²SCAN", "starting_structure": "a calculated one, made by putting other elements into a structure from the Materials Project or the Crystallography Open Database and relaxing it with the learned potential PET-OMat"}, "values": {"sites": {"Ag": {"Vzz_1e21_V_per_m2": 16.6, "asymmetry": 0.32}, "Ba": {"Vzz_1e21_V_per_m2": 1.65, "asymmetry": 0.41, "isotope": "137Ba", "quadrupole_coupling_size_MHz": 9.43, "highest_NQR_line_MHz": 4.85}, "O1": {"Vzz_1e21_V_per_m2": 15.0, "asymmetry": 0.19, "Vzz_axis": "along b (towards a neighbouring Ag)", "isotope": "17O", "quadrupole_coupling_size_MHz": 9.27, "highest_NQR_line_MHz": 2.76}, "O2": {"Vzz_1e21_V_per_m2": 8.5, "asymmetry": 0.14, "Vzz_axis": "along c (towards a neighbouring Ag)", "isotope": "17O", "quadrupole_coupling_size_MHz": 5.26, "highest_NQR_line_MHz": 1.57}}}, "ground_state": {"method": "r²SCAN", "program": "dft", "energy_above_hull_meV_per_atom": 0, "magnetic_order": "antiferromagnetic"}, "notes_on_the_results": {"notes": ["By Löwdin's projections, O1's p orbital along the axis of Vzz holds 1.44 electrons, and the two across it 1.76 each on average; O2's p orbital along the axis of Vzz holds 1.53 electrons, and the two across it 1.73 each on average. These counts move charge from anions to cations, so they compare only between sites with like neighbours, and to about 0.03 electron. In our tests such counts followed large changes of a gradient, but not always those of about 10%.", "The remaining notes are on the crystal's structure and ground state.", "In r²SCAN, a gap as narrow as this crystal's is often half the real one, or less."]}, "run_times": {"this_property": ["r²SCAN single point with electric field gradients (12 atoms, 480 k-points, spin-polarised): 48 s on 16 vCPUs (AMD EPYC).", "r²SCAN single point (12 atoms, 480 k-points, spin-polarised): 67 s on 16 vCPUs (AMD EPYC).", "Together these used 31 vCPU-minutes."]}}